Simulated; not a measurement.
{"formula": "GaTi4N3", "space_group": "P6_3/mmc", "property": "plasma frequency and Fermi velocity", "method": {"name": "r²SCAN", "program": "The DFT code and BoltzTraP2 26.3.1", "known_error": "In our tests on 28 metals, its plasma frequencies missed the measured ones by 13% in the median and were mostly too high, most of all in the magnets Fe and FeSn, at 1.7 and 2.6 times the measured."}, "notes": ["BoltzTraP2 interpolated the bands from 1705 irreducible k-points. The sums over the Fermi surface are at 300 K, without spin–orbit coupling. The plasma frequency is Drude's, unscreened. All electrons are taken to have one mean free path λ, which isn't calculated. Correlations that make electrons heavier are left out."], "caution": "The crystal's structure or ground state is in some doubt; see the notes after the results.", "values": {"plasma_frequency_eV": 1.76, "rms_fermi_velocity_1e5_m_per_s": 2.88, "resistivity_times_mean_free_path_1e-16_ohm_m2": 49.5, "lowest_plasma_frequency_eV": 1.72, "highest_plasma_frequency_eV": 1.82, "resistivity_times_mean_free_path_along_best_axis_1e-16_ohm_m2": 47.0, "resistivity_times_mean_free_path_along_worst_axis_1e-16_ohm_m2": 50.8}, "structure": {"cell": {"a": 2.988, "c": 23.089}, "sites": [["Ga", "2c", "1/3", "2/3", 0.25], ["Ti", "4e", 0, 0, 0.156], ["Ti", "4f", "1/3", "2/3", 0.0545], ["N", "2a", 0, 0, 0], ["N", "4f", "1/3", "2/3", 0.6066]], "relaxed_in": "r²SCAN", "starting_structure": "a calculated one, made by putting other elements into a structure from the Materials Project or the Crystallography Open Database and relaxing it with the learned potential PET-OMat"}, "ground_state": {"method": "r²SCAN", "program": "dft", "energy_above_hull_meV_per_atom": 0, "magnetic_order": "none"}, "notes_on_the_results": {"notes": ["The plasma frequency is 1.72 eV in the ab plane and 1.82 along c, with a root mean square of 1.76. On their own k-mesh, these sums have 0.16 states per eV and atom at the Fermi level.", "The resistivity times λ is 50.8 × 10⁻¹⁶ Ω m² in the ab plane and 47.0 along c, with a harmonic mean of 49.5.", "The remaining notes are on the crystal's structure and ground state.", "The ground state's bands, in r²SCAN, touch or overlap only slightly, and that functional can close a real gap."]}, "run_times": {"this_property": ["r²SCAN single point with band energies, 10 runs (16 atoms, 338 k-points): from 10 s (bands at 60 k-points) to 30 s (bands at 852 k-points) on 16 vCPUs, summing to 3.5 min.", "BoltzTraP2, band interpolation and Boltzmann transport, 5 runs (16 atoms, 12 bands): from 6 s (60 irreducible k-points) to 25 s (1,705 irreducible k-points) on 4 vCPUs (AMD EPYC), summing to 54 s.", "Together these used 60 vCPU-minutes."]}}